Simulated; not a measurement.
{"formula": "Sc5NiPd4", "space_group": "P4/mmm", "property": "Bader charges", "method": {"name": "r²SCAN, with Bader's analysis of the density", "program": "our DFT code", "known_error": "In our tests on over 100 crystals, our DFT code's and VASP's mean charges of an element differed by 0.01 e in the median, and by about 0.3 e at most, in perchlorates, where our DFT code's match a calculation with all the electrons."}, "notes": ["Sites are numbered by element in the order of the structure's list, and are given only where an element's atoms differ by 0.05 e or more.", "A Bader charge is not an oxidation state: in a salt it's usually smaller, and in an alloy it also counts how the atoms share the space.", "Our own script averages the atoms' charges, and gives any maximum of the density on a bond between two like atoms of a non-metal or metalloid to those atoms.", "Electrons between the atoms, as in an electride, count as an atom's unless the density has a maximum there."], "structure": {"cell": {"a": 3.259, "c": 16.408}, "sites": [["Sc", "1a", 0, 0, 0], ["Sc", "2g", 0, 0, 0.2033], ["Sc", "2g", 0, 0, 0.407], ["Ni", "1d", 0.5, 0.5, 0.5], ["Pd", "2h", 0.5, 0.5, 0.102], ["Pd", "2h", 0.5, 0.5, 0.3045]], "relaxed_in": "r²SCAN", "starting_structure": "a calculated one from the Alexandria database"}, "values": {"mean_charges_e": {"Sc": 1.57, "Ni": -1.53, "Pd": -1.58}, "charges_of_unlike_sites_e": {"Sc1": 1.6, "Sc2": 1.6, "Sc3": 1.54}, "mean_basin_volumes_Å3": {"Sc": 10.9, "Ni": 21.4, "Pd": 24.6}}, "ground_state": {"method": "r²SCAN", "program": "our DFT code", "energy_above_hull_meV_per_atom": 4, "magnetic_order": "none"}, "run_times": {"this_property": ["Our DFT code, r²SCAN single point with Bader charges (10 atoms, 484 k-points): 22 s on 4 vCPUs (AMD EPYC)."]}}